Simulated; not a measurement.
{"formula": "Zr5Si3", "space_group": "I4/mcm", "property": "Bader charges", "method": {"name": "r²SCAN, with Bader's analysis of the density", "program": "our DFT code", "known_error": "In our tests on over 100 crystals, our DFT code's and VASP's mean charges of an element differed by 0.01 e in the median, and by about 0.3 e at most, in perchlorates, where our DFT code's match a calculation with all the electrons."}, "notes": ["Sites are numbered by element in the order of the structure's list, and are given only where an element's atoms differ by 0.05 e or more.", "A Bader charge is not an oxidation state: in a salt it's usually smaller, and in an alloy it also counts how the atoms share the space.", "Our own script averages the atoms' charges, and gives any maximum of the density on a bond between two like atoms of a non-metal or metalloid to those atoms.", "Electrons between the atoms, as in an electride, count as an atom's unless the density has a maximum there."], "caution": "The crystal's structure or ground state is in some doubt; see the notes after the results.", "structure": {"cell": {"a": 6.999, "c": 12.485}, "sites": [["Zr", "4c", 0, 0, 0], ["Zr", "16l", 0.1663, 0.6663, 0.1473], ["Si", "4a", 0, 0, 0.25], ["Si", "8h", 0.3731, 0.8731, 0]], "relaxed_in": "r²SCAN", "starting_structure": "a calculated one from the Alexandria database"}, "values": {"mean_charges_e": {"Zr": 1.1, "Si": -1.84}, "charges_of_unlike_sites_e": {"Zr1": 1.05, "Zr2": 1.11, "Si1": -2.05, "Si2": -1.73}, "mean_basin_volumes_Å3": {"Zr": 16.7, "Si": 23.2}}, "ground_state": {"method": "r²SCAN", "program": "our DFT code", "energy_above_hull_meV_per_atom": 55, "magnetic_order": "none"}, "notes_on_the_results": {"notes": ["The remaining notes are on the crystal's structure and ground state.", "Another structure of this formula, a measured one (COD 1540890) in space group P6_3/mcm, lies 32 meV per atom below the crystal."]}, "run_times": {"this_property": ["Our DFT code, r²SCAN single point with Bader charges (16 atoms, 288 k-points): 37 s on 4 vCPUs (AMD EPYC)."]}}